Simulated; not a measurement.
{"formula": "BiRuSe", "space_group": "P2_1/c", "property": "electric field gradients and quadrupole couplings", "method": {"name": "r²SCAN", "program": "dft", "known_error": "In our tests on 74 crystals, 83 quadrupole couplings of various elements lay typically 10% from the measured ones, and within 25% four times in five, though small ones can be far off."}, "notes": ["The gradients are for atoms at rest. Vzz is the tensor's principal value of largest size. A coupling is the size of eQVzz/h, for the isotope's tabulated quadrupole moment Q (Stone, IAEA, INDC(NDS)-0833, 2021, and for Bi arXiv:2503.19488). The gradients are calculated with harder PAW data than usual, which can change the gradients at elements other than Bi by about a tenth.", "Spin–orbit coupling is left out, which can move the gradients at and beside Bi. In our tests it moved some heavy elements' by next to nothing, and Bi's in Bi₂Se₃ by over half.", "The remaining notes are on the crystal's structure and ground state.", "Without spin–orbit coupling, the gap in r²SCAN of a compound of Pb, Bi or Po can be far wider than the real one, as it is in PbTe and Bi₂Te₃."], "values": {"sites": {"Bi": {"Vzz_1e21_V_per_m2": 86.1, "asymmetry": 0.21, "Vzz_axis": "towards a neighbouring Se", "isotope": "209Bi", "quadrupole_coupling_size_MHz": 878, "highest_NQR_line_MHz": 146}, "Ru": {"Vzz_1e21_V_per_m2": -5.59, "asymmetry": 0.18, "isotope": "101Ru", "quadrupole_coupling_size_MHz": 62.2, "highest_NQR_line_MHz": 18.5}, "Se": {"Vzz_1e21_V_per_m2": 6.3, "asymmetry": 0.75}}}, "structure": {"cell": {"a": 6.55, "b": 6.444, "c": 6.568, "beta": 113.34}, "sites": [["Bi", "4e", 0.145, 0.1375, 0.3749], ["Ru", "4e", 0.2966, 0.5123, 0.3024], ["Se", "4e", 0.3524, 0.6356, 0.6761]], "relaxed_in": "r²SCAN", "starting_structure": "a calculated one, made by putting other elements into a structure from the Materials Project or the Crystallography Open Database and relaxing it with the learned potential PET-OMat"}, "ground_state": {"method": "r²SCAN", "program": "dft", "energy_above_hull_meV_per_atom": 0, "magnetic_order": "none"}, "notes_on_the_results": {"notes": ["By Löwdin's projections, Bi's p orbital along the axis of Vzz holds 0.80 electrons, and the two across it 1.12 each on average. These counts move charge from anions to cations, so they compare only between sites with like neighbours, and to about 0.03 electron. In our tests such counts followed large changes of a gradient, but not always those of about 10%."]}, "run_times": {"this_property": ["r²SCAN single point with electric field gradients (12 atoms, 150 k-points, 800 eV cutoff): 54 s on 4 vCPUs (AMD EPYC).", "r²SCAN single point (12 atoms, 150 k-points): 39 s on 4 vCPUs (AMD EPYC).", "Together these used 6.2 vCPU-minutes."]}}